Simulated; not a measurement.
{"formula": "SrPuO3", "space_group": "Pnma", "property": "magnetic ground state among collinear orders", "method": {"name": "r²SCAN+U (U = 1 eV on Pu)", "program": "dft", "known_error": "Our tests don't give its error for the magnetic order of a compound of Np or Pu, and it can choose the wrong order, or give one to a crystal that really has none."}, "notes": ["The moments are spins alone, and a site's is that within a sphere whose radius is about 0.4 of its atom's shortest bond.", "A label such as O1 counts that element's sites, in the structure's order.", "The values with spin–orbit coupling rest on a further run, with no atom moved and the spins started along c. All the others leave it out. A small change in an actinide's spin doesn't show that the coupling matters little.", "The moments on plutonium are the spins alone, without the orbital moment, which opposes the spin and is usually as large or larger. The real moments on plutonium, and their order, may be quite different, or they may vanish."], "caution": "Some of these results are doubtful; see the notes after them.", "structure": {"cell": {"a": 6.164, "b": 8.56, "c": 5.965}, "sites": [["Sr", "4c", 0.048, 0.25, 0.4864], ["Pu", "4a", 0, 0, 0], ["O", "4c", 0.4521, 0.25, 0.6044], ["O", "8d", 0.2043, 0.5574, 0.7022]], "relaxed_in": "r²SCAN+U (U = 1 eV on Pu)", "starting_structure": "a calculated one from the Open Quantum Materials Database"}, "values": {"magnetic_order": "ferromagnetic", "kind_of_order_is_decided_in_this_method": true, "net_moment_μB_per_formula_unit": 4.0, "magnetisation_T": 0.59, "site_moments_μB": {"Pu": 3.58, "O1": -0.03, "O2": -0.04}, "with_spin_orbit": {"sizes_of_spin_moments_μB": {"Pu": 3.41}, "net_spin_moment_μB_per_formula_unit": 3.85}, "without_it_on_the_same_k_points": {"sizes_of_spin_moments_μB": {"Pu": 3.58}, "net_spin_moment_μB_per_formula_unit": 4.0}, "list_of_orders": [{"order": "parallel spins", "energy_meV_per_magnetic_atom": 0}, {"order": "spins opposed in 1/6 of the Pu–Pu pairs at 4.29 Å, half at 5.96 Å and half at 6.16 Å", "energy_meV_per_magnetic_atom": 3.2}, {"order": "spins opposed in 1/6 of the Pu–Pu pairs at 4.29 Å, none at 5.96 Å and none at 6.16 Å", "energy_meV_per_magnetic_atom": 3.6}, {"order": "spins opposed in 1/3 of the Pu–Pu pairs at 4.29 Å, all at 5.96 Å and all at 6.16 Å", "energy_meV_per_magnetic_atom": 5.6}, {"order": "spins opposed in all of the Pu–Pu pairs at 4.29 Å, none at 5.96 Å and none at 6.16 Å", "energy_meV_per_magnetic_atom": 20}]}, "ground_state": {"method": "r²SCAN+U", "program": "dft", "energy_above_hull_meV_per_atom": 26}, "notes_on_the_results": {"notes": ["By their coarse meshes of k-points, the list's energies can be several meV off.", "The pairs that O bridges at over 140° are Pu–O–Pu at 4.29 Å (144 to 147°).", "This is the lowest state found from 18 collinear starts. The list's distances and energies, per Pu, are from rougher runs with fewer k-points, on the structure relaxed from parallel spins. With the full k-points, and relaxed only where that promised a gain, the best other state of short period (spins opposed in 1/3 of the pairs at 4.29 Å, all at 5.96 Å and all at 6.16 Å) lies 5.6 meV per Pu higher. An order that turns over less often, as with two layers up and two down, or unevenly, as with one spin in four, lies closer to parallel spins, at +3.3 meV per Pu with the full k-points, but isn't counted as the best other state. At least one more order whose period is longer than the shortest in its direction lies closer too, and isn't counted either. The list leaves out further states, from +6.4 up.", "The electrons with a U may settle in several states, and this is the lowest that a search found in this cell."]}}